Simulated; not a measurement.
{"formula": "NaLi2LaBr6", "space_group": "R3", "property": "refractive index and optical absorption", "method": {"name": "r²SCAN+rVV10 by independent particles, moved to HSE06's gap, without excitons, local fields, phonons or spin–orbit coupling", "program": "dft", "known_error": "In our tests on 54 crystals with direct gaps over 1.2 eV, it missed the refractive index measured below the gap by 3% on average, while Abbe numbers were about a quarter too high, and absorption near the edge was often only half the measured."}, "notes": ["r²SCAN+rVV10 misplaces the f levels of La, so the transitions from or to them are unreliable.", "The onsets rest on HSE06's gap, which is too narrow in such halides, and leave out excitons, which lower a real edge and so take back part of that error. In our tests on five, that gap lay from 1.5 eV under the measured edge of absorption to 0.3 above it.", "The remaining notes are on the crystal's structure and ground state.", "The gap of a halide in r²SCAN+rVV10 is typically 25 to 35% too narrow, by our tests."], "caution": "Some of these results are doubtful; see the notes after them.", "values": {"refractive_index_at_long_wavelengths": 1.79, "electronic_permittivity": 3.19, "refractive_index_at_589_nm": 1.82, "refractive_index_at_589_nm_by_polarisation": {"across c": 1.82, "along c": 1.81}, "birefringence_at_long_wavelengths": 0.012, "birefringence_at_589_nm": 0.013, "abbe_number": 36, "onset_of_direct_absorption_at_1_per_μm_eV": 5.67, "onset_above_band_gap_eV": 0.17, "onset_of_direct_absorption_at_10_per_μm_eV": 5.76, "direct_absorption_at_589_nm_per_μm": 0, "efficiency_of_an_ideal_solar_cell_0.5_μm_thick_by_direct_absorption_percent": 0.0}, "structure": {"cell": {"a": 7.115, "c": 19.197}, "sites": [["Na", "3a", 0, 0, 0], ["Li", "3a", 0, 0, 0.2007], ["Li", "3a", 0, 0, 0.7006], ["La", "3a", 0, 0, 0.5041], ["Br", "9b", 0.0427, 0.3407, 0.7725], ["Br", "9b", 0.0427, 0.7039, 0.2734]], "relaxed_in": "r²SCAN+rVV10", "starting_structure": "a calculated one from the Alexandria database"}, "ground_state": {"method": "r²SCAN+rVV10", "program": "dft", "energy_above_hull_meV_per_atom": 53, "magnetic_order": "none"}, "notes_on_the_results": {"notes": ["Every transition is moved up by 1.30 eV, which makes the least direct gap 5.60 eV, as in HSE06. The band gap in HSE06 is 5.50 eV, and without phonons nothing is absorbed between the two.", "The transition across r²SCAN+rVV10's least direct gap, at Γ, is weak: its Kane energy 2|p|²/m is 0.01 eV, as a mean over polarisations (0.00 across c and 0.03 along c). The first transition at that point whose mean Kane energy is 1 eV or more lies 0.84 eV higher.", "The polarisations' onsets lie close together: their spread, from where one reaches 1 per μm to where all do, is 0.01 eV.", "Up to 13 eV, the mean ε₂, smoothed by 0.1 eV, has peaks of 1.2 at 6.0 eV, 3.8 at 6.7 eV and 5.0 at 8.5 eV.", "Spin–orbit coupling, which is left out, narrows the least direct gap by 0.08 eV, and may move the onsets by as much."]}, "run_times": {"this_property": ["HSE06 single point with band energies (10 atoms, 25 k-points, bands at 3 k-points): 17 s on 16 vCPUs (Intel Xeon).", "r²SCAN+rVV10 single point with independent-particle optics (10 atoms, 4×4×4 k-mesh, 97 bands, k·p interpolation between the k-points): 67 s on 4 vCPUs (Intel Xeon).", "r²SCAN+rVV10 single point with independent-particle optics (10 atoms, 4×4×4 k-mesh, 1 k-point for the optics, 37 empty bands): 25 s on 4 vCPUs (AMD EPYC).", "Together these used 11 vCPU-minutes."]}}